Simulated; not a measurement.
{"formula": "PtS2", "space_group": "P-3m1", "property": "surface energy and band edges", "of": {"face": "(0 0 0 1)", "termination": "S, with Pt at 1.23 Å beneath it as cut"}, "method": {"name": "r²SCAN+rVV10 on a slab, with HSE06 for the band edges that are marked so", "program": "dft", "known_error": "In our tests on ten faces, ionisation energies were on average 0.4 eV off in HSE06 and 0.8 in r²SCAN, and up to 1.1 and 1.7 too low (MgO), and seven faces' affinities 0.3 and 0.4 eV off on average, and up to 0.9 and 1.2; the surface energy is untested."}, "notes": ["Layers, chains or molecules can stay where the learned potential left them, with forces under the limit, so the outer atoms' moves are unsure.", "The cut breaks no bond between nearest neighbours.", "The slab is bare and stoichiometric. A learned potential (PET-OMat) chose its cut and starting positions, from which r²SCAN+rVV10 relaxed it, with its middle held. A reconstruction may have been missed.", "The values leave out spin–orbit coupling."], "caution": "The crystal's structure or ground state is in some doubt; see the notes after the results.", "structure": {"cell": {"a": 3.552, "c": 5.127}, "sites": [["Pt", "1a", 0, 0, 0], ["S", "2d", "1/3", "2/3", 0.2391]], "relaxed_in": "r²SCAN+rVV10", "starting_structure": "a measured one from the Crystallography Open Database", "slab": {"atoms": 12, "thickness_A": 20.5, "surface_cell": {"a": 3.55, "b": 3.55, "gamma": 120.0}}}, "values": {"surface_energy_J_per_m2": 0.19, "cleavage_energy_meV_per_A2": 24.2, "ionisation_energy_eV": 5.85, "electron_affinity_eV": 5.07, "ionisation_energy_hse06_eV": 6.0, "electron_affinity_hse06_eV": 4.78, "gap_at_face_eV": 0.78, "tensile_surface_stress_averaged_over_directions_N_per_m": 0.6, "outer_atoms_move_out_from_slab_middle_A": {"S": 0.04}}, "ground_state": {"method": "r²SCAN+rVV10", "program": "dft", "energy_above_hull_meV_per_atom": 0, "magnetic_order": "none"}, "notes_on_the_results": {"notes": ["The remaining notes are on the crystal's structure and ground state.", "At its size, the gap in r²SCAN+rVV10 is typically 20 to 40% too narrow, by our tests, and can be under half the real one."]}, "run_times": {"this_property": ["The learned potential PET-OMat, first guess at the structure, which DFT may not use (3 atoms): 15 s on 4 vCPUs (Intel Xeon).", "The learned potential PET-OMat, screening and relaxations of candidate slabs (at most 128 atoms, 12 faces): 46 s on 16 vCPUs (AMD EPYC).", "r²SCAN+rVV10 relaxation in a fixed cell (9 atoms, 49 k-points, cell with vacuum, 3 steps): 45 s on 4 vCPUs (AMD EPYC).", "r²SCAN+rVV10 relaxation in a fixed cell (12 atoms, 49 k-points, cell with vacuum, 3 steps): 15 s on 16 vCPUs (AMD EPYC).", "r²SCAN+rVV10 single point, 4 runs: from 6 s (3 atoms, 448 k-points) to 19 s (9 atoms, 64 k-points, cell with vacuum) on 4 vCPUs, summing to 41 s.", "r²SCAN+rVV10 single point with band energies, 3 runs: from 3 s (3 atoms, 288 k-points, bands at 1 k-point) to 29 s (12 atoms, 64 k-points, bands at 19 k-points, cell with vacuum) on 4 vCPUs (AMD EPYC), summing to 35 s.", "HSE06 single point with band energies (3 atoms, 288 k-points, bands at 3 k-points): 23 s on 16 vCPUs (AMD EPYC).", "HSE06 single point, 2 runs: 8 s (3 atoms, 288 k-points) and 14 s (9 atoms, 25 k-points, cell with vacuum) on 16 vCPUs (Intel Xeon).", "Together these used 37 vCPU-minutes."]}}